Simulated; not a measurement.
{"title": "SiH₂* → SiH* + H*, bridging the two atoms of one dimer (Ge and Ge) on Ge(001)-2×1, strained by −1.5% in its plane", "sort": "decomposition of an adsorbed fragment", "process": "epitaxy on Ge from the vapour, or its doping, pretreatment or contamination", "equation": "SiH₂* → SiH* + H*", "surface": "Ge(001)-2×1, strained by −1.5% in its plane: rows of dimers, eight to a cell. It is clean but for the reacting site. The site is the two atoms of one dimer (Ge and Ge), which the group bridges. In the equation, * marks a group on the surface.", "series": [{"series": "decomposition of an adsorbed fragment, as the strain changes (reaction: SiH₂* → SiH* + H*; crystal: Ge; face: (001)-2×1; cover of the other sites: none; bridging the two atoms of one dimer (Ge and Ge))", "what_changes": "the strain", "here": "strained by −1.5% in its plane"}, {"series": "decomposition of an adsorbed fragment, as the crystal changes (reaction: SiH₂* → SiH* + H*; face: (001)-2×1; cover of the other sites: none; site: the two atoms of one dimer, bridged; strain: strained by −1.5% in its plane)", "what_changes": "the crystal", "here": "Ge, bridging the two atoms of one dimer (Ge and Ge)"}, {"series": "decomposition of an adsorbed fragment, as the site changes (reaction: SiH₂* → SiH* + H*; crystal: Ge; face: (001)-2×1; cover of the other sites: none; strain: strained by −1.5% in its plane)", "what_changes": "the site", "here": "bridging the two atoms of one dimer (Ge and Ge)"}], "method": {"slab": "The slab has 7 atomic layers, and was built, before its strain, at the bulk's r²SCAN+rVV10 lattice constants. Its lowest two layers are held, as is the underside's ending of H. The top's reconstruction and cover were chosen, and weren't tested against others. For this record DFT relaxed all but the 64 held atoms of the slab's 147 (Ge₁₁₂SiH₃₄), in a periodic cell of 15.76 by 15.76 Å at 90° (2.48 nm²) that is 25 Å high.", "dft": "Plane-wave PAW DFT in our DFT code, with a cutoff of 510 eV (around which the plane waves fade out), the single k-point (0.25, 0.25), Gaussian smearing of 0.02 eV and a dipole correction. Structures were converged on r²SCAN+rVV10's own forces, to 0.03 eV/Å unless a doubt says otherwise, by our optimiser, in which a learned potential only chooses the next point. Each energy is then a single point with a search for lower electronic states, magnetic ones included. The values in HSE06-D3(BJ), rev-vdW-DF2 and RPBE are such single points on r²SCAN+rVV10's structures, and not those methods' own minima or saddles. RPBE has no dispersion term, so can put a state that dispersion binds, as it does a large adsorbed molecule, far too high.", "search": "Paths were searched with the potential PET-MAD (PET-MAD-S 1.6, learned from r²SCAN without spin), with D3(BJ) added. From 4 choices of reacting atoms it relaxed 98 poses with the bonds half made, tried to climb from 4 of them to saddles, and drove the bonds from 10 other starts, and found 12 paths, repeats included. 2 of the lowest paths were then tried in DFT. The record gives one that runs downhill from the gas if there is one, and otherwise the lowest, preferring those without side reactions. Each saddle has a negative curvature in DFT, and was followed down on both sides. A lower path, or another reaction altogether, may exist.", "zero_point_terms": "They are harmonic, from the vibrations of 9 atoms at and around the reacting bonds, with all the others held. Each is for r²SCAN+rVV10's own states, and needn't suit a method whose value is between others.", "warnings": "The optimiser's points go through the program's interface for dynamics, which can warn of a trajectory's energy whenever the search jumps to an unrelated structure. A real change of electronic state at a given structure shows against its single point, and is then listed as a doubt."}, "known_errors": ["This sort of step missed our check against measurements. Against a barrier that we estimated from the measured lifetime of SiH₃ on Si(001) and an assumed prefactor, with zero-point terms added and the lowest of our mechanisms, r²SCAN+rVV10 was 0.34 eV too low (36% of its size). On the same structures the error was 0.34 eV (37%) in HSE06-D3(BJ), 0.53 eV (56%) in rev-vdW-DF2, 0.40 eV (43%) in RPBE.", "In 94 random steps of this kind, a second search with two to four times the tries found a path more than 0.1 eV lower, or one with no barrier, in 6, where barriers averaged 1.0 eV. Six slower ones hadn't ended, and neither search can find a mechanism that wasn't among its routes.", "On our structures, mostly of non-metals, VASP's single points repeated 133 of r²SCAN+rVV10's barriers to 0.008 eV on average (1% of their mean size), and 159 reaction energies to 0.012 eV (1%). A finer k-mesh moved such values by under 0.01 eV on average (under 1%), and by 0.17 eV at most.", "Energies are electronic ones, extrapolated to no smearing, with no zero-point, thermal or entropy terms and no spin–orbit coupling. They hold for this slab and coverage, and the slab's size wasn't varied for this case."], "reacting_bonds": {"site_and_mechanism": "the group's H moves to a surface Ge atom that is two bonds from its site", "bonds_to_form": ["H147–Ge7"], "bonds_to_break": ["Si145–H147"]}, "outcome": "One saddle was found on the path.", "values": [{"quantity": "barrier", "definition": "The energy of the saddle less that of the surface before the step.", "eV": {"r²SCAN+rVV10": 1.33, "HSE06-D3(BJ)": 1.45, "rev-vdW-DF2": 1.15, "RPBE": 1.25}, "agreement": "The slab's 3 methods with dispersion span 0.30 eV, or 23% of r²SCAN+rVV10's value.", "zero_point_term_to_add_eV": {"r²SCAN+rVV10": -0.11}}, {"quantity": "reverse barrier", "definition": "The energy of the saddle less that of the path's end.", "eV": {"r²SCAN+rVV10": 1.01, "HSE06-D3(BJ)": 1.12, "rev-vdW-DF2": 0.9, "RPBE": 0.9}, "agreement": "The slab's 3 methods with dispersion span 0.22 eV, or 22% of r²SCAN+rVV10's value.", "zero_point_term_to_add_eV": {"r²SCAN+rVV10": -0.09}}, {"quantity": "reaction energy", "definition": "The energy of the path's end less that of the surface before the step. It's negative where the step releases energy. The product is the minimum in which this path ends, and may not be the lowest.", "eV": {"r²SCAN+rVV10": 0.32, "HSE06-D3(BJ)": 0.33, "rev-vdW-DF2": 0.25, "RPBE": 0.35}, "agreement": "The slab's 3 methods with dispersion agree on the sign, and span 0.08 eV, or 25% of r²SCAN+rVV10's value. RPBE, without dispersion, has the same sign as r²SCAN+rVV10.", "zero_point_term_to_add_eV": {"r²SCAN+rVV10": -0.02}}], "rate_constants": {"about": "log₁₀ of rates in s⁻¹ over one saddle at one site, by harmonic transition-state theory. Each takes its method's energies, and r²SCAN+rVV10's quantum vibrations of the atoms that the zero-point terms cover, with those under 50 cm⁻¹ raised to that. The spread is that of the methods with dispersion. It isn't the whole error, since tunnelling, other paths, anharmonic motion and the other atoms' entropy are left out. None is given where a barrier is too low for the theory, or from a molecule that the method binds by under 3kT. They haven't been checked against measurements, and aren't rates of growth or etching.", "tables": [{"of": "From the surface before the step over the saddle.", "rates": [{"celsius": 300, "log10_per_second": {"r²SCAN+rVV10": 1.8, "HSE06-D3(BJ)": 0.7, "rev-vdW-DF2": 3.4, "RPBE": 2.5}, "spread_in_decades": 2.7}, {"celsius": 400, "log10_per_second": {"r²SCAN+rVV10": 3.4, "HSE06-D3(BJ)": 2.5, "rev-vdW-DF2": 4.8, "RPBE": 4.0}, "spread_in_decades": 2.3}, {"celsius": 500, "log10_per_second": {"r²SCAN+rVV10": 4.6, "HSE06-D3(BJ)": 3.9, "rev-vdW-DF2": 5.8, "RPBE": 5.2}, "spread_in_decades": 1.9}]}, {"of": "Backwards from the path's end over the saddle.", "rates": [{"celsius": 300, "log10_per_second": {"r²SCAN+rVV10": 5.0, "HSE06-D3(BJ)": 4.0, "rev-vdW-DF2": 5.9, "RPBE": 5.9}, "spread_in_decades": 1.9}, {"celsius": 400, "log10_per_second": {"r²SCAN+rVV10": 6.2, "HSE06-D3(BJ)": 5.4, "rev-vdW-DF2": 7.0, "RPBE": 7.0}, "spread_in_decades": 1.6}, {"celsius": 500, "log10_per_second": {"r²SCAN+rVV10": 7.2, "HSE06-D3(BJ)": 6.4, "rev-vdW-DF2": 7.9, "RPBE": 7.9}, "spread_in_decades": 1.5}]}]}, "notes": ["A separate search over sites and conformers found no product of this equation alone that lies more than 0.05 eV below this path's."], "states": {"about": "All of these are r²SCAN+rVV10's, unless a key names another method. An atom's number is its place in the cell, and a bonded neighbour is any atom within about 1.3 times the sum of the covalent radii, which at a saddle can be a mere contact. Energies count from the surface before the step, with any arriving gas far away. An imaginary wavenumber is from DFT's curvature along a direction that the optimiser's model gave, so its size is a lower limit. Stiff vibrations are the harmonic ones above 1300 cm⁻¹, of the atoms around the reacting bonds alone. Bader's charges are left out where their basins were doubtful, and on a slab with covalent bonds between like atoms, where their signs can mislead. Löwdin's are on another scale, and are too positive by the electrons that their orbitals miss, as their mean shows. A slab's gap and edges are those of the whole thin slab at its k-points, surface states and underside included, so they aren't the material's own. Those points omit Γ, so they can overstate even the slab's gap, and serve only to compare states. The dipole is the whole cell's, and is positive where its positive end is on top.", "in_order": [{"state": "the surface before the step", "is": "a minimum", "energy_eV": 0.0, "lengths_Å": {"H147–Ge7": 4.24, "Si145–H147": 1.48}, "stiff_vibrations_per_cm": [2189, 2219], "bonded_neighbours_Å": {"Ge7": "Ge23 2.42, Ge19 2.42, Ge8 2.52", "Si145": "H147 1.48, H146 1.48, Ge12 2.35, Ge11 2.36", "H147": "Si145 1.48"}, "loewdin_charges_e": {"Ge7": 0.21, "Si145": 0.4, "H147": -0.04, "mean of all atoms": 0.03}, "gap_eV": {"r²SCAN+rVV10": 0.72, "HSE06-D3(BJ)": 1.07}, "band_edges_from_the_vacuum_eV": {"r²SCAN+rVV10": {"highest_filled": -4.96, "lowest_empty": -4.24}, "HSE06-D3(BJ)": {"highest_filled": -5.05, "lowest_empty": -3.99}}, "dipole_e_Å": 0.01}, {"state": "the path's start", "is": "a minimum", "energy_eV": 0.0, "lengths_Å": {"H147–Ge7": 4.26, "Si145–H147": 1.48}}, {"state": "the saddle", "is": "a saddle", "energy_eV": 1.33, "lengths_Å": {"H147–Ge7": 1.73, "Si145–H147": 2.1}, "angles_deg": {"Si145–H147–Ge7": 131}, "imaginary_wavenumber_per_cm": 817, "stiff_vibrations_per_cm": [2058], "bonded_neighbours_Å": {"Ge7": "H147 1.73, Ge23 2.45, Ge19 2.51, Ge8 2.57", "Si145": "H146 1.51, Ge11 2.34, Ge12 2.42", "H147": "Ge7 1.73"}, "loewdin_charges_e": {"Ge7": 0.08, "Si145": 0.25, "H147": -0.03, "mean of all atoms": 0.03}, "gap_eV": {"r²SCAN+rVV10": 0.53, "HSE06-D3(BJ)": 0.8}, "dipole_e_Å": -0.11}, {"state": "the path's end", "is": "a minimum", "energy_eV": 0.32, "lengths_Å": {"H147–Ge7": 1.54, "Si145–H147": 4.57}, "stiff_vibrations_per_cm": [2029, 2038], "bonded_neighbours_Å": {"Ge7": "H147 1.54, Ge23 2.44, Ge19 2.45, Ge8 2.57", "Si145": "H146 1.51, Ge11 2.33, Ge12 2.35", "H147": "Ge7 1.54"}, "loewdin_charges_e": {"Ge7": 0.08, "Si145": 0.12, "H147": -0.02, "mean of all atoms": 0.03}, "gap_eV": {"r²SCAN+rVV10": 0.62, "HSE06-D3(BJ)": 0.91}, "dipole_e_Å": -0.18}]}, "structures": {"about": "Positions in Å of the reacting groups and the atoms that hold them, with the vacuum along +z. The slab is periodic in its plane, so two bonded atoms may be printed a cell apart. The minima and saddles are r²SCAN+rVV10's.", "the path's start": "Ge7 8.93 3.88 15.08; Ge8 11.31 3.94 15.88; Ge11 8.58 7.88 15.41; Ge12 11.24 7.88 15.34; Ge19 7.97 1.83 14.21; Ge23 7.97 5.90 14.16; Si145 9.96 7.88 17.32; H146 9.91 9.12 18.14; H147 9.91 6.66 18.15", "the saddle": "Ge7 8.85 4.14 15.45; Ge8 11.39 4.00 15.81; Ge11 8.40 7.85 15.24; Ge12 11.14 7.74 15.28; Ge19 7.99 2.03 14.39; Ge23 7.97 5.88 13.96; Si145 9.64 7.13 17.08; H146 9.57 8.16 18.18; H147 8.78 5.23 16.79", "the path's end": "Ge7 8.70 3.91 15.49; Ge8 11.24 3.98 15.90; Ge11 8.43 7.85 15.34; Ge12 11.36 7.88 15.24; Ge19 8.00 1.92 14.25; Ge23 7.96 5.81 14.14; Si145 9.93 8.09 17.10; H146 9.88 9.60 17.19; H147 7.94 3.98 16.83"}, "run_times": ["relaxations with the learned potential PET-MAD and D3(BJ) (147 atoms): 38 s on 8 vCPUs (Intel Xeon).", "r²SCAN+rVV10 relaxation in our DFT code, with the learned potential PET-MAD choosing the steps, 9 runs (147 to 149 atoms): 184 to 722 s each on 16 vCPUs (AMD EPYC, Intel Xeon).", "r²SCAN+rVV10 single point in our DFT code, with a search for lower electronic states, 10 runs (147 atoms): 238 to 1,740 s each on 16 vCPUs (AMD EPYC, Intel Xeon).", "search for the step's paths with the learned potential PET-MAD and D3(BJ) (147 atoms): 841 s on 16 vCPUs (AMD EPYC).", "r²SCAN+rVV10 search for saddles and their ends in our DFT code, with the learned potential PET-MAD choosing the steps (147 atoms): 6,142 s on 16 vCPUs (Intel Xeon).", "rev-vdW-DF2 single point in our DFT code, with a search for lower electronic states (147 atoms): 431 s on 16 vCPUs (Intel Xeon).", "RPBE single point in our DFT code, with a search for lower electronic states (147 atoms): 224 s on 16 vCPUs (Intel Xeon).", "a run of our DFT code that needed more memory, 2 runs (147 atoms): 760 to 816 s each on 16 vCPUs (AMD EPYC, Intel Xeon).", "HSE06-D3(BJ) single point in our DFT code, with a search for lower electronic states (147 atoms): 2,721 s on 32 vCPUs (Intel Xeon).", "rev-vdW-DF2 single points on 2 structures in our DFT code, with a search for lower electronic states (147 atoms): 380 s on 16 vCPUs (AMD EPYC).", "RPBE single points on 2 structures in our DFT code, with a search for lower electronic states (147 atoms): 421 s on 16 vCPUs (AMD EPYC).", "HSE06-D3(BJ) single points on 2 structures in our DFT code, with a search for lower electronic states (147 atoms): 2,667 s on 32 vCPUs (Intel Xeon).", "r²SCAN+rVV10 force constants by finite differences in our DFT code, 3 runs (147 atoms): 3,311 to 3,681 s each on 16 vCPUs (AMD EPYC 9755, Intel Xeon).", "search for the lowest product with the learned potential PET-MAD and D3(BJ) (147 atoms): 491 s on 16 vCPUs (AMD EPYC)."]}